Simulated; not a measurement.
{"material": "amorphous Zr₀.₉P₀.₁O₂.₀₅ on Ge", "family": "amorphous insulators on silicon, germanium and other cubic channels", "design": {"channel": "Ge", "host": "Zr", "guest": "P", "share": 0.1, "nitrogen": 0}, "what": "one cell of amorphous Zr₀.₉P₀.₁O₂.₀₅", "formula": "Zr31O72P4", "method": "Quenched from the melt with the learned potential PET-MAD, which also gave the vibrations, and relaxed with its cell in r²SCAN (our DFT code). The gap with vibrations is from one snapshot, so its difference from the gap at rest is noisy. A gap is at Γ. It passes over one filled level for every 20 anions, and up to as many empty ones that are spread over fewer than ten atoms. The optical permittivity is from r²SCAN in VASP.", "check_against_measurements": {"summary": "This method failed its check, against internal photoemission from one group on 12 channels and photoemission from seven groups on silicon. Between channels, a change in the insulator's conduction edge over the channel's valence edge was 0.68 eV off (root mean square), where 0.5 was allowed and predicting no change gives 0.70. A change of insulator was 0.69 eV off for electrons, against 0.64, and 0.87 for holes, against 0.92. Without silica, both were about twice as far off as predicting no change. Against internal photoemission, the conduction edges of insulators other than silica lay 0.5 eV too low on silicon, on average, and 0.5 eV too high on germanium. Barriers for holes were 0.7 eV too high on average, and Al₂O₃'s and HfO₂'s on silicon 0.9 to 2.3 eV too high. Nine of the alloy channels weren't compared, SiGe among them. The channel's gap, which the barrier for electrons subtracts, is unchecked, as are the density, the permittivity and the bonds.", "properties": {}}, "caveats": ["By our own rule, a cell is partly crystallised if its cations' strongest Bragg peak is over half a perfect crystal's. Glassy ones have 0.15 to 0.4 of it, and some lie between.", "The hybrid's gaps of these glasses can miss those of real films by about 2 eV either way. Silica's is 9.9 eV against a measured 8.9 (Afanas'ev and Stesmans, 2000)."], "quench_ps": 14.1, "partly_crystallised": false, "density_g_cm3": 4.648, "optical_permittivity_zz": 4.104, "gap_ev": {"r2scan": 4.224, "hse06": 5.322, "dielectric_dependent_pbe0": 6.03, "dielectric_dependent_pbe0_with_vibrations": 5.643}, "cations": {"P": {"anions_around": 4.0, "median_bond_angstrom": 1.536}, "Zr": {"anions_around": 6.548, "median_bond_angstrom": 2.134}}, "largest_force_left_ev_angstrom": 0.042, "structure_from_learned_potential": {"lattice_angstrom": [[11.407, 0.0, 0.0], [0.0, 11.407, 0.0], [0.0, 0.0, 11.407]], "sites_fractional": [["O", 0.3739, 0.7512, 0.1347], ["Zr", 0.9687, 0.2526, 0.8479], ["O", 0.6355, 0.3768, 0.84], ["O", 0.9622, 0.6536, 0.852], ["Zr", 0.7682, 0.8952, 0.5094], ["Zr", 0.248, 0.3326, 0.7511], ["Zr", 0.9, 0.3844, 0.4485], ["Zr", 0.2676, 0.0304, 0.3388], ["Zr", 0.1028, 0.8643, 0.6217], ["Zr", 0.13, 0.5443, 0.4839], ["O", 0.4388, 0.7579, 0.4044], ["O", 0.5563, 0.1229, 0.7989], ["O", 0.1851, 0.494, 0.8275], ["O", 0.4219, 0.8197, 0.9375], ["O", 0.9277, 0.0806, 0.9121], ["O", 0.3884, 0.0371, 0.4919], ["O", 0.2764, 0.2167, 0.6113], ["Zr", 0.704, 0.7838, 0.9819], ["O", 0.6336, 0.936, 0.8948], ["O", 0.8175, 0.9005, 0.0672], ["O", 0.5901, 0.1887, 0.5803], ["O", 0.87, 0.0956, 0.1566], ["O", 0.6698, 0.5571, 0.6732], ["Zr", 0.5209, 0.2669, 0.9035], ["O", 0.0762, 0.2758, 0.7005], ["O", 0.8559, 0.8736, 0.3274], ["O", 0.2856, 0.8644, 0.2901], ["O", 0.4587, 0.5744, 0.2683], ["O", 0.4511, 0.0235, 0.2788], ["O", 0.7843, 0.6401, 0.0188], ["O", 0.7545, 0.3504, 0.5547], ["O", 0.0646, 0.4127, 0.3673], ["Zr", 0.2491, 0.1853, 0.0126], ["Zr", 0.0327, 0.8531, 0.3547], ["Zr", 0.5682, 0.0742, 0.4238], ["O", 0.4391, 0.1135, 0.0241], ["O", 0.089, 0.669, 0.6155], ["O", 0.1445, 0.0568, 0.0084], ["O", 0.8962, 0.3101, 0.003], ["Zr", 0.7822, 0.1714, 0.5829], ["O", 0.8197, 0.2045, 0.7551], ["Zr", 0.0475, 0.538, 0.7279], ["O", 0.3326, 0.1752, 0.843], ["O", 0.1469, 0.2965, 0.9078], ["O", 0.6314, 0.9031, 0.3502], ["O", 0.0333, 0.527, 0.0487], ["O", 0.645, 0.1178, 0.2156], ["Zr", 0.4663, 0.4301, 0.3852], ["P", 0.7512, 0.4346, 0.2601], ["O", 0.4963, 0.6226, 0.012], ["O", 0.9703, 0.488, 0.5655], ["Zr", 0.2974, 0.6611, 0.2835], ["Zr", 0.4287, 0.1362, 0.6609], ["O", 0.85, 0.8451, 0.8558], ["O", 0.5139, 0.7154, 0.6564], ["Zr", 0.2085, 0.3331, 0.283], ["Zr", 0.7701, 0.0426, 0.8387], ["O", 0.7978, 0.3102, 0.2934], ["Zr", 0.9915, 0.9861, 0.0636], ["O", 0.0927, 0.0343, 0.6683], ["O", 0.2904, 0.1542, 0.1993], ["Zr", 0.4674, 0.471, 0.1147], ["Zr", 0.7458, 0.9618, 0.2148], ["O", 0.4991, 0.2396, 0.3712], ["O", 0.9419, 0.2168, 0.5053], ["O", 0.5677, 0.3147, 0.0859], ["Zr", 0.8821, 0.501, 0.9806], ["Zr", 0.4764, 0.1903, 0.1931], ["O", 0.7913, 0.0031, 0.6585], ["O", 0.4454, 0.322, 0.7316], ["P", 0.6413, 0.6865, 0.6918], ["O", 0.6111, 0.8464, 0.1316], ["O", 0.2647, 0.8231, 0.582], ["O", 0.0169, 0.8153, 0.9992], ["Zr", 0.468, 0.988, 0.8874], ["Zr", 0.61, 0.3912, 0.6642], ["O", 0.1284, 0.9741, 0.4491], ["P", 0.9719, 0.788, 0.8759], ["Zr", 0.1104, 0.1614, 0.561], ["Zr", 0.7689, 0.231, 0.1033], ["O", 0.9282, 0.4322, 0.818], ["O", 0.499, 0.4558, 0.5446], ["O", 0.1631, 0.3236, 0.1194], ["O", 0.1828, 0.1947, 0.3912], ["Zr", 0.4827, 0.8503, 0.2592], ["O", 0.6187, 0.4419, 0.2792], ["O", 0.7512, 0.0691, 0.4382], ["Zr", 0.1922, 0.475, 0.0074], ["O", 0.6963, 0.16, 0.9652], ["O", 0.8194, 0.5178, 0.3388], ["O", 0.9508, 0.8522, 0.5226], ["O", 0.1293, 0.689, 0.3603], ["P", 0.3896, 0.7082, 0.0043], ["O", 0.282, 0.6479, 0.9594], ["O", 0.7695, 0.4398, 0.127], ["O", 0.2842, 0.4923, 0.3898], ["O", 0.6553, 0.7139, 0.8205], ["O", 0.5852, 0.9473, 0.556], ["O", 0.3869, 0.353, 0.228], ["O", 0.725, 0.7546, 0.6095], ["Zr", 0.4324, 0.8471, 0.5682], ["O", 0.0618, 0.8363, 0.7912], ["O", 0.4048, 0.9675, 0.725], ["O", 0.1959, 0.4555, 0.6168], ["O", 0.0672, 0.9534, 0.2195], ["O", 0.272, 0.5369, 0.1565], ["O", 0.372, 0.3813, 0.9835]]}, "structure_after_r2scan": {"lattice_angstrom": [[11.38, 0.255, 0.194], [0.255, 10.983, -0.275], [0.194, -0.275, 11.747]], "sites_fractional": [["O", 0.3468, 0.7808, 0.1319], ["Zr", 0.9716, 0.2442, 0.8393], ["O", 0.6242, 0.3815, 0.8392], ["O", 0.9699, 0.6525, 0.8535], ["Zr", 0.7833, 0.8711, 0.5111], ["Zr", 0.2547, 0.3226, 0.7631], ["Zr", 0.9046, 0.3905, 0.4525], ["Zr", 0.2818, 0.0364, 0.3483], ["Zr", 0.103, 0.8686, 0.6374], ["Zr", 0.1426, 0.5457, 0.4954], ["O", 0.4076, 0.7802, 0.3853], ["O", 0.5711, 0.12, 0.7903], ["O", 0.1852, 0.4866, 0.839], ["O", 0.3796, 0.8306, 0.9287], ["O", 0.9247, 0.0768, 0.9082], ["O", 0.4053, 0.0317, 0.4897], ["O", 0.2784, 0.193, 0.6299], ["Zr", 0.7079, 0.7906, 0.9711], ["O", 0.6326, 0.9458, 0.8988], ["O", 0.8009, 0.8971, 0.0871], ["O", 0.6007, 0.1771, 0.5708], ["O", 0.8736, 0.1185, 0.1445], ["O", 0.6731, 0.5461, 0.6799], ["Zr", 0.5255, 0.265, 0.9066], ["O", 0.0756, 0.3011, 0.7013], ["O", 0.8649, 0.8378, 0.3508], ["O", 0.2166, 0.8777, 0.2857], ["O", 0.4754, 0.6188, 0.234], ["O", 0.4532, 0.0026, 0.2704], ["O", 0.752, 0.6213, 0.9949], ["O", 0.7584, 0.3457, 0.5552], ["O", 0.0731, 0.4177, 0.3732], ["Zr", 0.2559, 0.1856, 0.0185], ["Zr", 0.0467, 0.8638, 0.3649], ["Zr", 0.578, 0.0574, 0.4054], ["O", 0.4446, 0.1106, 0.0278], ["O", 0.093, 0.6685, 0.6318], ["O", 0.1526, 0.0515, 0.0315], ["O", 0.886, 0.311, 0.9955], ["Zr", 0.7937, 0.1621, 0.5746], ["O", 0.8239, 0.2027, 0.7451], ["Zr", 0.0518, 0.5208, 0.7294], ["O", 0.3485, 0.1491, 0.8495], ["O", 0.1453, 0.2675, 0.9026], ["O", 0.6509, 0.8919, 0.302], ["O", 0.025, 0.5345, 0.0602], ["O", 0.6516, 0.1219, 0.2234], ["Zr", 0.4692, 0.4146, 0.3961], ["P", 0.7531, 0.4425, 0.2784], ["O", 0.4414, 0.6179, 0.9944], ["O", 0.9765, 0.4906, 0.5693], ["Zr", 0.2886, 0.6902, 0.2829], ["Zr", 0.4464, 0.1298, 0.657], ["O", 0.8536, 0.8508, 0.8554], ["O", 0.5261, 0.7083, 0.6301], ["Zr", 0.2182, 0.3376, 0.2802], ["Zr", 0.7649, 0.0452, 0.8294], ["O", 0.8057, 0.3137, 0.3008], ["Zr", 0.9928, 0.9973, 0.0557], ["O", 0.0672, 0.0525, 0.6783], ["O", 0.2939, 0.1578, 0.2065], ["Zr", 0.4565, 0.4845, 0.1125], ["Zr", 0.8027, 0.9741, 0.241], ["O", 0.4889, 0.2292, 0.374], ["O", 0.9505, 0.2151, 0.4992], ["O", 0.5688, 0.3209, 0.0877], ["Zr", 0.8797, 0.4996, 0.9849], ["Zr", 0.4831, 0.1814, 0.1892], ["O", 0.7838, 0.9949, 0.6521], ["O", 0.4419, 0.3132, 0.7349], ["P", 0.6454, 0.6828, 0.6855], ["O", 0.5717, 0.812, 0.0777], ["O", 0.2653, 0.8296, 0.5859], ["O", 0.0074, 0.8163, 0.0015], ["Zr", 0.4628, 0.9831, 0.879], ["Zr", 0.6094, 0.3821, 0.6673], ["O", 0.1343, 0.9989, 0.4612], ["P", 0.9773, 0.7904, 0.8778], ["Zr", 0.1154, 0.1669, 0.564], ["Zr", 0.7581, 0.2451, 0.0995], ["O", 0.9268, 0.4311, 0.8248], ["O", 0.4986, 0.4426, 0.552], ["O", 0.1682, 0.3308, 0.1197], ["O", 0.2068, 0.2079, 0.4031], ["Zr", 0.5168, 0.815, 0.2321], ["O", 0.6207, 0.4496, 0.3092], ["O", 0.7651, 0.053, 0.4275], ["Zr", 0.1867, 0.4912, 0.0157], ["O", 0.6943, 0.1703, 0.9597], ["O", 0.8183, 0.5295, 0.3558], ["O", 0.9688, 0.858, 0.5308], ["O", 0.131, 0.6898, 0.3767], ["P", 0.3491, 0.7267, 0.0058], ["O", 0.2304, 0.6759, 0.981], ["O", 0.7678, 0.4515, 0.1485], ["O", 0.2978, 0.4991, 0.3902], ["O", 0.6418, 0.732, 0.8072], ["O", 0.6001, 0.9142, 0.5146], ["O", 0.3978, 0.3583, 0.2291], ["O", 0.7442, 0.7343, 0.6108], ["Zr", 0.4341, 0.8431, 0.5547], ["O", 0.0715, 0.8448, 0.8047], ["O", 0.4328, 0.9557, 0.7093], ["O", 0.2083, 0.4514, 0.6211], ["O", 0.995, 0.9567, 0.2268], ["O", 0.275, 0.5434, 0.162], ["O", 0.3631, 0.3694, 0.9835]]}, "run_times": ["r²SCAN and HSE06 on the channel's crystal in our DFT code (8 atoms): 44 s on 16 vCPUs (Intel Xeon).", "melt, quench and vibrations of the glass with PET-MAD, 6 runs (107 atoms): 3,050 to 3,135 s each on 4 vCPUs (AMD EPYC).", "r²SCAN relaxation of the glass in our DFT code, 6 runs (107 atoms): 244 to 1,217 s each on 16 vCPUs (AMD EPYC, Intel Xeon).", "levels of the glass in our DFT code, once with HSE06 and twice with dielectric-dependent PBE0, 6 runs (107 atoms): 232 to 484 s each on 16 vCPUs (AMD EPYC, Intel Xeon).", "melt and quench of the insulator on the channel with PET-MAD, 10 runs (226 atoms): 833 to 1,445 s each on 16 vCPUs (AMD EPYC).", "r²SCAN relaxation of the stack in our DFT code, 10 runs (226 atoms): 252 to 714 s each on 16 vCPUs (AMD EPYC, Intel Xeon)."]}